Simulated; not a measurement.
{"formula": "Sr2Au7Ga2", "space_group": "C2/m", "property": "relaxed structure and formation energy", "method": {"name": "r²SCAN", "program": "dft", "known_error": "On alloys and other crystals with few anions or none in our tests, it missed measured formation enthalpies by 0.05 eV per atom and volumes by 1.5% on average. Its competing phases and elements may have used any of our builds. Put on one zero, their energies agreed within 0.13 meV per atom in nine of ten, but about one magnetic run in fifty ended in another state."}, "notes": ["A learned potential took the relaxation's first steps, and DFT finished it. No distortion of lower symmetry was looked for, except any that an order of spins or orbitals brings, so the crystal may be unstable against one.", "The values with spin–orbit coupling rest on a further run, with no atom moved. All the others leave it out.", "The hull is built from a list of measured and predicted phases of these elements, in the same method. Most of those were relaxed by a learned potential and then loosely by DFT, which in a few left the potential's cell as it was.", "In our tests the cohesive energies of 22 transition metals missed by 0.4 eV per atom on average, and a compound carries its elements' errors in proportion.", "The states at the Fermi level are averaged over about 0.1 eV.", "A label such as Au1 counts that element's sites, in the structure's order.", "The formation energy is relative to fcc Sr (ferromagnetic in r²SCAN, unlike the real metal; the moments lower that metal by about 8 meV per Sr atom), fcc Au and α-Ga.", "Our list of phases has no other structure of this formula, so none was compared."], "values": {"formation_energy_eV_per_atom": -0.495, "energy_above_hull_meV_per_atom": 79, "cohesive_energy_eV_per_atom": 3.52, "band_gap_eV": 0.0, "states_at_fermi_level_per_eV_per_atom": 0.38, "unenhanced_sommerfeld_coefficient_mJ_per_K2_per_mol_of_atoms": 0.91, "density_g_per_cm3": 11.67, "volume_Å3_per_atom": 21.9, "magnetic_order": "none", "formation_energy_with_spin_orbit_eV_per_atom": -0.5, "band_gap_with_spin_orbit_eV": 0.0, "states_at_fermi_level_with_spin_orbit_per_eV_per_atom": 0.38, "dimensions_of_bonding": 3, "is_polar": false, "nearest_neighbours_Å": {"Au–Ga": 2.57, "Au–Au": 2.8, "Sr–Au": 3.16}, "neighbours": {"Sr": "12 Au at 3.16 to 3.58 Å and 4 Ga (2 at 3.60 and 2 at 3.76 Å)", "Au1": "6 Au (4 at 2.80 and 2 at 2.98 Å), 2 Ga at 2.80 Å and 4 Sr at 3.56 Å [icosahedron]", "Au2": "2 Ga at 2.74 and 2.81 Å, 5 Au (2 at 2.81, 2 at 2.93 and 1 at 2.98 Å) and 4 Sr (2 at 3.42 and 2 at 3.58 Å)", "Au3": "2 Ga at 2.57 and 2.77 Å, 5 Au at 2.80 to 3.16 Å and 3 Sr (1 at 3.16, 1 at 3.22 and 1 at 3.31 Å)", "Ga": "7 Au at 2.57 to 2.81 Å and 4 Sr (2 at 3.60 and 2 at 3.76 Å)"}, "lowest_mixture_of_other_formulas": [{"formula": "Sr2Au6Ga3", "space_group": "R-3c", "share_of_atoms": 0.667, "formation_energy_eV_per_atom": -0.605, "structure_is_from": "the Materials Project"}, {"formula": "SrAu5", "space_group": "P6/mmm", "share_of_atoms": 0.303, "formation_energy_eV_per_atom": -0.482, "structure_is_from": "the Materials Project"}, {"formula": "SrAu2", "space_group": "Imma", "share_of_atoms": 0.03, "formation_energy_eV_per_atom": -0.793, "structure_is_from": "the Materials Project"}], "energy_above_that_mixture_meV_per_atom": 79}, "structure": {"cell": {"a": 10.762, "b": 8.942, "c": 5.545, "beta": 115.44}, "sites": [["Sr", "4g", 0, 0.2504, 0], ["Au", "2c", 0, 0, 0.5], ["Au", "4i", 0.2603, 0, 0.0021], ["Au", "8j", 0.1628, 0.2578, 0.6416], ["Ga", "4i", 0.2627, 0, 0.51]], "relaxed_in": "r²SCAN", "before_relaxation": {"source": "a calculated one from the Alexandria database", "space_group": "C2/m", "cell": {"a": 10.758, "b": 9.135, "c": 5.616, "beta": 115.8}, "sites": [["Sr", "4g", 0, 0.2472, 0], ["Au", "2c", 0, 0, 0.5], ["Au", "4i", 0.2623, 0, 0.0036], ["Au", "8j", 0.1611, 0.2579, 0.6405], ["Ga", "4i", 0.2713, 0, 0.5179]]}}, "notes_on_the_results": {"notes": ["No lower state came from starting with parallel spins."]}, "run_times": {"relaxation_and_ground_state": ["The learned potential PET-MAD, first guess at the structure, which DFT may not use (11 atoms): 19 s on 4 vCPUs (AMD EPYC).", "r²SCAN single point, 2 runs (11 atoms): 28 s (147 k-points, light settings) and 31 s (45 k-points, spin-polarised) on 4 vCPUs (Intel Xeon).", "r²SCAN single point, 3 runs (11 atoms): from 8 s to 20 s (both of those: 147 k-points, spin-polarised, light settings) on 16 vCPUs (Intel Xeon), summing to 47 s.", "r²SCAN relaxation, 2 runs (11 atoms): 16 s (175 k-points, 6 steps) and 61 s (384 k-points, 5 steps) on 16 vCPUs.", "r²SCAN single point with band energies (11 atoms, 180 k-points, bands at 259 k-points): 32 s on 16 vCPUs (Intel Xeon).", "r²SCAN single point with density of states (11 atoms, 90 k-points, 720-point k-mesh for the density of states): 21 s on 16 vCPUs (Intel Xeon).", "r²SCAN+SOC single point with density of states (11 atoms, 90 k-points, 720-point k-mesh for the density of states): 36 s on 16 vCPUs (AMD EPYC).", "Together these used 62 vCPU-minutes."]}}